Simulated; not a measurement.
{"formula": "CaPb3Br8", "space_group": "R-3m", "property": "spin–orbit splittings at the band edges", "method": {"name": "r²SCAN with spin–orbit coupling", "program": "dft", "known_error": "In our tests on 11 semiconductors with no atom heavier than tellurium, r²SCAN's split-off energies were typically 5% under the measured ones (in Carrier and Wei, arXiv:cond-mat/0403409), while its gaps are usually too narrow, and its spin splittings have had only one test against measurement (Sakano et al., arXiv:1205.3005)."}, "notes": ["The bands, and so the gap, were made self-consistent with spin–orbit coupling, with no atom moved.", "The crystal has an inversion, which with time reversal keeps every level twofold, so no band's spins are split.", "The ground state's gap with the coupling is from another run, whose band edges were sought in another way.", "Coordinates of k are in the reciprocal axes of the conventional cell.", "The remaining notes are on the crystal's structure and ground state.", "Without spin–orbit coupling, the gap in r²SCAN+rVV10 of a halide of Tl or Pb is typically about 10% too narrow.", "With spin–orbit coupling a gap in r²SCAN+rVV10 is usually too narrow, so it needn't be nearer the real one than the gap without."], "caution": "Some of these results are doubtful; see the notes after them.", "structure": {"cell": {"a": 8.774, "c": 18.637}, "sites": [["Ca", "3a", 0, 0, 0], ["Pb", "9e", 0.5, 0, 0], ["Br", "6c", 0, 0, 0.2444], ["Br", "18h", 0.16, 0.84, 0.0859]], "relaxed_in": "r²SCAN+rVV10", "starting_structure": "a calculated one from the Alexandria database"}, "values": {"r²SCAN_gap_without_the_coupling_eV": 3.29, "r²SCAN_gap_with_the_coupling_eV": 2.74, "valence_top_at": "zone-boundary point k = (0, 0.5, 1)", "conduction_bottom_at": "near k = (0, 0, 1)", "valence_spin_splitting_meV": 0, "valence_spin_splitting_coefficient_α_eV_Å": 0, "conduction_spin_splitting_meV": 0, "conduction_spin_splitting_coefficient_α_eV_Å": 0}, "ground_state": {"method": "r²SCAN+rVV10", "program": "dft", "energy_above_hull_meV_per_atom": 29, "magnetic_order": "none"}, "notes_on_the_results": {"notes": ["Without the coupling, the valence edge at the zone-boundary point k = (0, 0.5, 1) has three levels within 292 meV. With it, the second pair of levels there lies 187 meV lower than the first, and the third 282 meV lower. The closest fit to one threefold level has a split-off energy of under 1 meV. That doesn't count as a value, since the fit misses one of the levels by 9.6 meV.", "Without the coupling, the conduction edge isn't a threefold level that lies clear of the other bands, so it gets no split-off energy."]}, "run_times": {"this_property": ["r²SCAN single point, 2 runs (12 atoms): 7 s (3×3×3 k-mesh) and 12 s (98 k-points) on 4 vCPUs (Intel Xeon).", "r²SCAN single point with band energies, 2 runs (12 atoms, 3×3×3 k-mesh): 16 s (bands at 36 k-points) and 17 s (bands at 25 k-points) on 4 vCPUs (Intel Xeon).", "r²SCAN+SOC single point with band energies (12 atoms, 3×3×3 k-mesh, with a search for the band edges over many further k-points): 9 s on 16 vCPUs (Intel Xeon).", "Together these used 5.9 vCPU-minutes."]}}